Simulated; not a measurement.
{"formula": "LaNiC2", "space_group": "Amm2", "property": "relaxed structure and ground state", "method": {"name": "vdW-DF2", "program": "VASP 6.6.1", "in_general": "The crystal is relaxed with density functional theory in VASP, a plane-wave PAW code, using vdW-DF2, a nonlocal van der Waals functional, with spin. DFT starts from a learned potential's guess (PET-MAD or PET-OMat) where that lies near the starting structure, and from the starting structure too where the guess goes far. A few collinear magnetic orders are tried wherever a moment survives, and the relaxation keeps the starting symmetry unless such an order lowers it. All this is at 0 K, for perfectly ordered crystals, without zero-point energy, spin–orbit coupling or a Hubbard U. VASP gives the energies, forces and stresses, and our own optimiser moves the atoms and the cell, with the stress corrected for the finite cutoff."}, "values": {"volume_Å3_per_atom": 15.15, "density_g_per_cm3": 6.07, "formation_energy_eV_per_atom": -0.288, "band_gap_eV": 0.0, "magnetic_order": "none"}, "structure": {"cell": {"a": 4.091, "b": 4.643, "c": 6.381}, "sites": [["La", "2a", 0, 0, 0], ["Ni", "2b", 0.5, 0, 0.3816], ["C", "4e", 0.5, 0.1446, 0.6946]], "relaxed_in": "vdW-DF2", "starting_structure": "a calculated one from the Materials Project", "before_relaxation": {"space_group": "Amm2", "cell": {"a": 3.997, "b": 4.539, "c": 6.119}, "sites": [["La", "2a", 0, 0, 0], ["Ni", "2b", 0.5, 0, 0.389], ["C", "4e", 0.5, 0.1496, 0.6991]]}}, "notes_on_the_results": {"notes": ["Relaxed LaNiC₂: space group Amm2, 4 atoms in the primitive cell, 15.15 Å³ per atom, 6.07 g/cm³", "Neighbours: La has 8 C (4 at 2.90 and 4 at 2.91 Å), 6 Ni (2 at 3.18 and 4 at 3.19 Å) and 4 La at 3.95 Å. Ni has 4 C (2 at 2.04 and 2 at 2.11 Å) and 6 La (2 at 3.18 and 4 at 3.19 Å). C has 1 C at 1.34 Å, 2 Ni at 2.04 and 2.11 Å and 4 La (2 at 2.90 and 2 at 2.91 Å). The shortest Ni–Ni distance is 3.95 Å.", "Formation energy: −0.288 eV per atom, from double hcp La (space group P6_3/mmc), ferromagnetic fcc Ni (space group Fm-3m) and graphite (space group P6_3/mmc).", "Magnetism: no moments. No lower state came from starting with parallel or opposed spins.", "Band gap (vdW-DF2): none, so it is a metal. The density of states at the Fermi level, averaged over about 0.1 eV, is 0.60 per eV per atom."]}, "run_times": {"this_calculation": ["VASP, vdW-DF2 single point, 10 runs (light settings): from 33 s (4 atoms, 105 k-points, spin-polarised) to 4.5 min (8 atoms, 192 k-points, spin-polarised) on 16 vCPUs, summing to 19 min.", "The learned potential PET-OMat, finite-difference Hessian to precondition DFT's relaxation, 2 runs (4 atoms): 7 to 8 s each on 4 vCPUs (AMD EPYC).", "VASP, vdW-DF2 relaxation, 2 runs (4 atoms): 4.2 min (384 k-points, 4 steps) and 7.8 min (1,728 k-points, 3 steps) on 16 vCPUs (AMD EPYC).", "VASP, vdW-DF2 single point with band energies (4 atoms, 720 k-points, bands at 296 k-points): 90 s on 16 vCPUs (AMD EPYC).", "Together these used 8.8 vCPU-hours."]}}